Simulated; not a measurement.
{"formula": "SrPbF6", "space_group": "Fm-3m", "property": "Bader charges", "method": {"name": "r²SCAN, with Bader's analysis of the density", "program": "our DFT code", "known_error": "In our tests on over 100 crystals, our DFT code's and VASP's mean charges of an element differed by 0.01 e in the median, and by about 0.3 e at most, in perchlorates, where our DFT code's match a calculation with all the electrons."}, "notes": ["A Bader charge is not an oxidation state: in a salt it's usually smaller, and in an alloy it also counts how the atoms share the space.", "Our own script averages the atoms' charges, and gives any maximum of the density on a bond between two like atoms of a non-metal or metalloid to those atoms.", "The values leave out spin–orbit coupling.", "The remaining notes are on the crystal's structure and ground state.", "The gap of a halide in r²SCAN is typically 25 to 35% too narrow, by our tests."], "structure": {"cell": {"a": 8.951}, "sites": [["Sr", "4a", 0, 0, 0], ["Pb", "4b", 0.5, 0.5, 0.5], ["F", "24e", 0.2688, 0, 0]], "relaxed_in": "r²SCAN", "starting_structure": "a calculated one from the Open Quantum Materials Database"}, "values": {"mean_charges_e": {"Sr": 1.77, "Pb": 2.56, "F": -0.72}, "mean_basin_volumes_Å3": {"Sr": 17.8, "Pb": 12.9, "F": 18.1}}, "ground_state": {"method": "r²SCAN", "program": "our DFT code", "energy_above_hull_meV_per_atom": 33, "magnetic_order": "none"}, "notes_on_the_results": {"notes": ["The basins leave out 22% of the cell, where the density is under 0.001 electrons per bohr³.", "The remaining notes are on the crystal's structure and ground state.", "The crystal lies 33 meV per atom above another structure of this formula, one built by analogy with a form of SrHfF₆, in space group P2_1/c."]}, "run_times": {"this_property": ["Our DFT code, r²SCAN single point with Bader charges (8 atoms, 6×6×6 k-mesh): 10 s on 4 vCPUs (Intel Xeon)."]}}